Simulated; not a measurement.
{"material": "amorphous SiO₂/largely crystalline HfO₂ with an oxide layer of 50% Bi and 50% Rb", "family": "dipole layers between amorphous silica and largely crystalline hafnia", "design": {"dopant": "Rb", "codopant": "Bi", "share": 50}, "added_cations_1e14_per_cm2": {"Bi": 3.63, "Rb": 3.63}, "method": "Learned potentials made this structure. NEP89 quenched the two films, and PET-MAD relaxed them, and then, with every mass set to 25 u, melted the middle of the stack at 5000 K, held it at 3200 K for 4.5 ps, cooled it to 1400 K in 9 ps and then to 100 K, and relaxed it. r²SCAN at 500 eV (PAW, Γ point, dipole correction) then relaxed it for up to 12 steps, towards 0.12 eV/Å. Atoms tagged 0 stayed where the potentials put them, and those tagged 2 moved as one body. The undoped stacks' and crystalline oxides' values were calculated beforehand in the DFT code, with the same PAW files. A threshold shift is the vacuum step of a blank, which is the same stack with a layer of HfO₂, less this stack's.", "check_against_measurements": "This method missed its check: for six elements, differences between mean shifts were 0.32 V off, where 0.25 was allowed and predicting no change gives 0.44. That supports a large change's direction, and not its size. The other quantities are unchecked. No measured shift was compared for Bi. No measured shift was compared for Rb.", "limits": "There is no silicon channel, gate metal or fixed charge, and the layer was put at the interface by hand. The potentials have no explicit long-range electrostatics. PET-MAD's energies favour large dipoles more than r²SCAN's do, so it probably exaggerates differences between layers. The slab's free faces can set its gap. The melt's height is fixed by an assumed volume for each oxide, which the added thickness mostly repeats.", "note": "This is one small glass. Its step scatters from glass to glass by 0.6 to 1.2 V, depending on the layer, so only the mean of many is a prediction. A state's shares are as the DFT code divides it among the atoms, and another division would give other shares.", "zero_of_the_shifts": "The blank only adds HfO₂ to HfO₂, which should shift nothing, yet its vacuum step lies 0.26 ± 0.05 V from that of the stack with no layer, for an unknown cause. So the zero of these shifts is unsure by about that much, and those from the blank were mostly more negative than the measured ones.", "threshold_shift_of_all_cells_V": {"mean": -1.422, "standard_error": 0.084, "cells": 125, "mean_from_the_stack_with_no_layer": -1.171}, "r2SCAN": {"vacuum_step_hafnia_less_silica_eV": -0.878, "slab_gap_eV": 3.171, "highest_filled_state_shares": {"O": 0.94, "Si": 0.01, "Hf": 0.02, "Bi": 0.03, "Rb": 0.0}, "lowest_empty_state_shares": {"O": 0.42, "Si": 0.0, "Hf": 0.06, "Bi": 0.46, "Rb": 0.06}, "threshold_shift_V": -0.812, "largest_force_left_eV_per_angstrom": 0.685, "dopants": {"Bi": {"effective_coordination_number": 3.43, "oxygen_bond_angstrom": 2.143, "share_of_its_oxygens_on_Si": 0.14, "share_of_its_oxygens_on_Hf": 0.86}, "Rb": {"effective_coordination_number": 5.05, "oxygen_bond_angstrom": 2.87, "share_of_its_oxygens_on_Si": 0.48, "share_of_its_oxygens_on_Hf": 0.52}}, "Si_O_Si_bridges": 46, "oxygens_on_one_Si": 4, "O_O_bonds": 0}, "structure_from_the_learned_potentials": {"cell_angstrom": [10.5, 10.5, 29.0], "elements": "O O O O O O O O O Si O O Si Si O Si Si Si O O O O O O O Si O O O O O Si O O O O O O O O O O Si Si Si O Si O O O Si O O O Si Si O O Si Si Si O Si O Si Si O O Si O Si Si O Hf O O O O O O O Hf Hf O O O Hf Hf O Hf O O O Hf Hf O Hf O O O Hf O O O O O O Hf O O O O Hf O O Hf O Hf Hf O O O O Hf O Hf O O O O O Hf O Hf Hf O Hf Hf O Hf O Hf O O Bi Rb Rb O O O O Bi O O Rb Rb O O Bi Bi", "tags": "1001000100101011101011011101100011011110001100100000001011101111101100002221211212211121211222111111121212112122211111221221121112222212212221221111111111111111", "positions_angstrom": [[2.398, 2.67, 9.871], [7.977, 2.748, 6.63], [0.426, 9.484, 7.212], [2.706, 9.607, 12.275], [2.584, 2.646, 5.502], [4.185, 0.449, 5.963], [9.515, 9.741, 5.025], [1.653, 5.832, 9.644], [2.039, 4.202, 7.528], [7.746, 1.691, 7.825], [0.18, 10.063, 12.038], [6.371, 1.012, 7.368], [2.641, 1.231, 9.199], [0.568, 9.525, 5.586], [10.446, 3.175, 10.946], [5.29, 4.995, 9.517], [1.674, 5.892, 11.249], [9.56, 9.828, 8.0], [6.388, 10.007, 9.998], [1.297, 8.131, 5.088], [8.643, 6.193, 9.847], [4.168, 0.715, 9.391], [8.597, 4.931, 5.388], [8.89, 8.24, 11.606], [7.47, 1.968, 9.413], [1.47, 3.017, 11.188], [0.085, 3.268, 6.0], [5.792, 5.994, 10.774], [5.471, 5.825, 16.524], [8.351, 9.051, 7.244], [9.152, 0.88, 7.83], [5.559, 10.349, 6.621], [4.596, 2.897, 13.189], [0.159, 6.331, 11.722], [2.138, 6.81, 7.264], [1.724, 0.172, 10.037], [9.715, 9.461, 9.548], [6.046, 1.559, 11.569], [2.092, 4.435, 11.848], [9.245, 4.48, 7.972], [2.243, 1.184, 7.654], [7.773, 6.522, 7.339], [9.114, 6.666, 11.314], [3.688, 8.376, 11.722], [9.147, 3.828, 6.464], [1.614, 5.299, 5.205], [5.397, 3.028, 11.787], [8.038, 7.598, 5.002], [1.598, 0.23, 5.252], [6.657, 4.666, 8.599], [1.607, 3.85, 6.01], [4.051, 5.562, 8.522], [10.165, 6.702, 6.368], [6.602, 9.758, 5.482], [7.053, 0.868, 10.532], [1.216, 6.734, 5.929], [1.8, 1.689, 12.212], [6.697, 3.963, 12.138], [4.912, 9.763, 9.366], [2.69, 1.112, 6.085], [6.522, 5.589, 12.219], [2.717, 7.025, 11.794], [9.406, 9.669, 11.108], [4.031, 8.664, 10.149], [1.65, 0.166, 11.653], [8.066, 5.465, 8.52], [4.825, 3.669, 10.387], [8.36, 0.379, 11.371], [8.619, 6.443, 5.966], [5.19, 9.317, 7.853], [2.451, 5.576, 8.276], [8.099, 9.102, 5.632], [5.445, 3.976, 22.18], [3.975, 7.477, 23.567], [2.679, 2.23, 23.942], [7.547, 8.404, 14.794], [5.122, 9.226, 23.993], [1.657, 3.716, 18.307], [6.811, 5.628, 20.329], [7.974, 3.978, 21.99], [4.082, 2.208, 20.089], [6.561, 5.726, 22.471], [1.311, 2.23, 22.468], [9.561, 3.726, 18.228], [6.89, 3.942, 18.292], [3.973, 5.959, 19.662], [1.312, 9.228, 22.465], [5.615, 5.548, 18.513], [10.373, 2.226, 23.994], [2.963, 0.448, 19.846], [4.014, 9.006, 19.704], [2.68, 9.231, 23.94], [2.678, 5.732, 23.941], [3.975, 0.476, 23.57], [8.185, 3.961, 19.836], [9.534, 0.615, 18.298], [0.237, 9.333, 18.456], [5.446, 9.079, 16.547], [1.494, 7.697, 18.299], [1.545, 9.294, 20.35], [5.594, 9.397, 18.447], [2.725, 7.478, 21.983], [5.217, 2.267, 16.385], [5.12, 5.726, 23.993], [5.836, 5.966, 13.63], [7.929, 5.729, 23.947], [5.125, 0.033, 14.264], [5.499, 2.227, 18.488], [0.195, 3.979, 22.181], [6.815, 2.237, 20.265], [0.196, 7.479, 22.18], [10.373, 9.228, 23.993], [9.226, 7.478, 23.573], [1.592, 2.205, 20.38], [9.361, 2.233, 20.281], [2.982, 3.943, 19.821], [8.917, 8.148, 17.842], [5.526, 8.606, 14.574], [3.974, 3.976, 23.571], [7.975, 0.478, 21.988], [1.501, 5.658, 20.242], [7.931, 2.23, 23.948], [7.976, 7.477, 21.989], [0.265, 2.182, 18.835], [0.076, 9.458, 16.33], [6.562, 2.228, 22.473], [6.814, 9.316, 20.313], [1.559, 0.519, 18.377], [4.307, 0.53, 18.302], [2.725, 0.478, 21.984], [5.447, 0.478, 22.181], [9.228, 0.477, 23.571], [0.196, 0.478, 22.177], [1.31, 5.73, 22.467], [2.682, 7.516, 19.899], [5.122, 2.227, 23.997], [6.563, 9.228, 22.47], [8.196, 0.499, 19.895], [5.449, 7.477, 22.18], [9.225, 3.977, 23.574], [7.93, 9.23, 23.946], [8.052, 7.588, 19.786], [2.722, 3.978, 21.986], [10.372, 5.728, 23.995], [4.191, 5.5, 14.969], [1.046, 8.07, 14.2], [9.106, 2.633, 12.945], [9.223, 5.878, 19.67], [9.362, 9.213, 20.039], [6.431, 7.459, 18.546], [4.348, 3.92, 18.331], [0.354, 5.552, 18.305], [6.884, 0.504, 18.306], [5.01, 8.345, 12.57], [8.04, 5.895, 15.789], [2.861, 0.506, 15.91], [8.096, 6.001, 12.381], [3.793, 7.496, 14.89], [8.462, 9.643, 16.305], [6.003, 1.83, 14.586]]}, "structure_after_r2SCAN": {"cell_angstrom": [10.5, 10.5, 29.0], "elements": "O O O O O O O O O Si O O Si Si O Si Si Si O O O O O O O Si O O O O O Si O O O O O O O O O O Si Si Si O Si O O O Si O O O Si Si O O Si Si Si O Si O Si Si O O Si O Si Si O Hf O O O O O O O Hf Hf O O O Hf Hf O Hf O O O Hf Hf O Hf O O O Hf O O O O O O Hf O O O O Hf O O Hf O Hf Hf O O O O Hf O Hf O O O O O Hf O Hf Hf O Hf Hf O Hf O Hf O O Bi Rb Rb O O O O Bi O O Rb Rb O O Bi Bi", "tags": "1001000100101011101011011101100011011110001100100000001011101111101100002221211212211121211222111111121212112122211111221221121112222212212221221111111111111111", "positions_angstrom": [[2.32, 2.672, 9.902], [7.977, 2.748, 6.63], [0.426, 9.484, 7.212], [2.591, 9.671, 12.25], [2.584, 2.646, 5.502], [4.185, 0.449, 5.963], [9.515, 9.741, 5.025], [1.585, 5.8, 9.608], [2.039, 4.202, 7.528], [7.746, 1.691, 7.825], [0.085, 10.038, 12.009], [6.371, 1.012, 7.368], [2.594, 1.244, 9.211], [0.568, 9.525, 5.586], [10.331, 3.253, 10.943], [5.28, 4.985, 9.464], [1.553, 5.912, 11.214], [9.56, 9.828, 8.0], [6.363, 9.994, 9.969], [1.297, 8.131, 5.088], [8.569, 6.198, 9.861], [4.117, 0.708, 9.401], [8.597, 4.931, 5.388], [8.769, 8.229, 11.631], [7.454, 1.96, 9.408], [1.351, 3.053, 11.183], [0.085, 3.268, 6.0], [5.71, 5.976, 10.72], [4.978, 6.767, 16.012], [8.351, 9.051, 7.244], [9.152, 0.88, 7.83], [5.559, 10.349, 6.621], [4.333, 2.894, 12.905], [0.032, 6.317, 11.713], [2.138, 6.81, 7.264], [1.628, 0.204, 10.011], [9.66, 9.414, 9.542], [5.974, 1.519, 11.533], [1.985, 4.467, 11.846], [9.245, 4.48, 7.972], [2.243, 1.184, 7.654], [7.773, 6.522, 7.339], [8.98, 6.647, 11.345], [3.547, 8.405, 11.756], [9.147, 3.828, 6.464], [1.614, 5.299, 5.205], [5.302, 2.99, 11.625], [8.038, 7.598, 5.002], [1.598, 0.23, 5.252], [6.657, 4.666, 8.599], [1.607, 3.85, 6.01], [4.051, 5.562, 8.522], [10.165, 6.702, 6.368], [6.602, 9.758, 5.482], [7.008, 0.856, 10.512], [1.216, 6.734, 5.929], [1.607, 1.713, 12.213], [6.607, 3.903, 12.034], [4.871, 9.758, 9.374], [2.69, 1.112, 6.085], [6.364, 5.522, 12.165], [2.573, 7.072, 11.687], [9.314, 9.635, 11.092], [4.011, 8.681, 10.196], [1.525, 0.195, 11.623], [8.066, 5.465, 8.52], [4.804, 3.603, 10.205], [8.299, 0.363, 11.362], [8.619, 6.443, 5.966], [5.19, 9.317, 7.853], [2.451, 5.576, 8.276], [8.099, 9.102, 5.632], [4.585, 4.908, 21.705], [3.115, 8.408, 23.092], [1.819, 3.161, 23.467], [6.777, 8.489, 15.013], [4.262, 10.158, 23.518], [0.82, 4.671, 17.84], [5.974, 6.547, 19.849], [7.114, 4.909, 21.515], [3.244, 3.196, 19.583], [5.701, 6.658, 21.995], [0.451, 3.161, 21.992], [8.729, 4.65, 17.747], [6.084, 4.869, 17.835], [3.175, 6.91, 19.149], [0.452, 10.16, 21.99], [4.863, 6.515, 18.055], [9.513, 3.158, 23.519], [2.118, 1.427, 19.386], [3.196, 10.006, 19.433], [1.82, 10.163, 23.464], [1.818, 6.664, 23.466], [3.115, 1.408, 23.095], [7.368, 4.863, 19.379], [8.711, 1.51, 17.813], [-0.532, 10.267, 18.045], [3.847, 9.413, 16.502], [0.736, 8.622, 17.839], [0.697, 10.234, 19.859], [4.675, 10.262, 18.082], [1.865, 8.41, 21.507], [4.559, 3.103, 15.92], [4.26, 6.657, 23.517], [5.502, 5.778, 13.478], [7.069, 6.661, 23.471], [4.8, 0.189, 14.45], [4.678, 3.144, 18.018], [-0.665, 4.91, 21.705], [5.969, 3.13, 19.76], [-0.664, 8.41, 21.704], [9.513, 10.16, 23.518], [8.366, 8.409, 23.097], [0.75, 3.141, 19.897], [8.523, 3.141, 19.799], [2.161, 4.916, 19.306], [8.34, 8.863, 17.522], [4.742, 8.646, 14.811], [3.114, 4.907, 23.095], [7.115, 1.41, 21.513], [0.696, 6.616, 19.774], [7.071, 3.161, 23.472], [7.116, 8.408, 21.513], [-0.58, 3.105, 18.352], [-0.658, 10.249, 15.882], [5.702, 3.16, 21.997], [5.981, 10.225, 19.863], [0.752, 1.468, 17.882], [3.476, 1.455, 17.858], [1.865, 1.41, 21.509], [4.587, 1.41, 21.705], [8.368, 1.408, 23.096], [-0.664, 1.41, 21.701], [0.45, 6.661, 21.991], [1.905, 8.458, 19.44], [4.262, 3.158, 23.522], [5.703, 10.159, 21.995], [7.338, 1.4, 19.393], [4.589, 8.408, 21.704], [8.365, 4.909, 23.099], [7.07, 10.162, 23.47], [7.286, 8.505, 19.368], [1.862, 4.91, 21.511], [9.512, 6.66, 23.52], [3.758, 5.538, 14.747], [0.478, 8.266, 14.286], [9.034, 2.578, 12.999], [8.427, 6.741, 19.312], [8.532, 10.173, 19.602], [5.756, 8.408, 18.071], [3.55, 4.888, 17.766], [-0.485, 6.544, 17.89], [6.032, 1.324, 17.776], [4.791, 8.39, 12.725], [7.522, 5.892, 15.461], [2.156, 1.138, 15.392], [7.928, 5.998, 12.404], [2.998, 7.44, 14.454], [7.738, 10.135, 15.893], [5.59, 2.04, 14.482]]}, "run_times": ["melt and quench of 2 cells with the learned potential PET-MAD, 64 runs (160 atoms): 1,852 to 6,949 s each on 4 vCPUs (AMD EPYC, Intel Xeon).", "r²SCAN relaxation, 125 runs (160 atoms): 99 to 931 s each on 16 vCPUs (AMD EPYC, Intel Xeon).", "HSE06 single point, 3 runs (160 atoms): 389 to 431 s each on 16 vCPUs (AMD EPYC)."]}